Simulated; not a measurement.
{"formula": "Mg3BN3", "space_group": "P6_3/mmc", "property": "surface energy and band edges", "of": {"face": "(1 0 -1 0)", "termination": "Mg2N, with Mg2B2N4 at 1.02 Å beneath it as cut"}, "method": {"name": "r²SCAN on a slab, with HSE06 for the band edges that are marked so", "program": "dft", "known_error": "In our tests on ten faces, ionisation energies were on average 0.4 eV off in HSE06 and 0.8 in r²SCAN, and up to 1.1 and 1.7 too low (MgO), and seven faces' affinities 0.3 and 0.4 eV off on average, and up to 0.9 and 1.2; the surface energy is untested."}, "notes": ["The band edges are the crystal's own, and leave out the face's states in the gap.", "The cut breaks 10.6 Mg–N (2.04 to 2.13 Å) bonds per nm², for the two new faces together.", "The slab is bare and stoichiometric. A learned potential (PET-OMat) chose its cut and starting positions, from which r²SCAN relaxed it, with its middle held. A reconstruction may have been missed.", "The remaining notes are on the crystal's structure and ground state.", "The gap in r²SCAN is typically 20 to 30% too narrow, by our tests."], "caution": "Some of these results are doubtful; see the notes after them.", "values": {"surface_energy_J_per_m2": 1.1, "ionisation_energy_eV": 4.05, "electron_affinity_eV": 2.23, "ionisation_energy_hse06_eV": 4.53, "electron_affinity_hse06_eV": 1.99, "gap_at_face_eV": 1.57, "filled_surface_states_above_valence_top_eV": 0.25, "tensile_surface_stress_averaged_over_directions_N_per_m": 0.0, "outer_atoms_move_out_from_slab_middle_A": {"Mg": -0.14, "N": -0.12}}, "structure": {"cell": {"a": 3.535, "c": 16.005}, "sites": [["Mg", "2b", 0, 0, 0.25], ["Mg", "4f", "1/3", "2/3", 0.1227], ["B", "2a", 0, 0, 0], ["N", "2c", "1/3", "2/3", 0.25], ["N", "4e", 0, 0, 0.0837]], "relaxed_in": "r²SCAN", "starting_structure": "a measured one from the Crystallography Open Database", "slab": {"atoms": 84, "thickness_A": 18.4, "surface_cell": {"a": 3.53, "b": 16.0, "gamma": 90.0}}}, "ground_state": {"method": "r²SCAN", "program": "dft", "energy_above_hull_meV_per_atom": 16, "magnetic_order": "none"}, "notes_on_the_results": {"notes": ["The surface stress isn't converged with thickness: a thinner slab gives 0.3 N/m.", "The remaining notes are on the crystal's structure and ground state.", "Only estimates put some other structures of this formula higher, so one may still be lower. They rest partly on a stored DFT result in the DFT code's r²SCAN+rVV10, shifted by a fit to the scale of the DFT code's r²SCAN, and partly on a structure that a learned potential relaxed, and DFT didn't."]}, "run_times": {"this_property": ["The learned potential PET-OMat, first guess at the structure, which DFT may not use (14 atoms): 8 s on 4 vCPUs (Intel Xeon).", "The learned potential PET-OMat, screening and relaxations of candidate slabs, 4 runs (at most 128 atoms): from 64 s (1 face) to 12 min (15 faces) on 16 vCPUs, summing to 19 min.", "r²SCAN relaxation in a fixed cell, 7 runs (cell with vacuum): from 54 s (56 atoms, 5 k-points, 4 steps) to 8.3 h (168 atoms, 18 k-points, 15 steps) on 16 vCPUs (AMD EPYC), summing to 9.1 h.", "r²SCAN single point, 14 runs: from 3 s (14 atoms, 1,280 k-points) to 15 min (112 atoms, 32 k-points, cell with vacuum) on 16 vCPUs, summing to 50 min.", "r²SCAN single point, 7 runs: from 7 s (14 atoms, 72 k-points) to 44 s (28 atoms, 36 k-points, cell with vacuum) on 4 vCPUs, summing to 2.4 min.", "r²SCAN single point, 2 runs (168 atoms, 32 k-points, cell with vacuum): 20 to 23 min each on 32 vCPUs (AMD EPYC).", "r²SCAN single point with band energies, 2 runs (cell with vacuum): 2.1 min (84 atoms, 12 k-points, bands at 23 k-points) and 4.5 min (126 atoms, 8 k-points, bands at 14 k-points) on 16 vCPUs (AMD EPYC).", "r²SCAN single point with band energies, 2 runs (14 atoms, bands at 1 k-point): 2 s (72 k-points) and 3 s (98 k-points) on 4 vCPUs (AMD EPYC).", "r²SCAN single point with band energies (168 atoms, 32 k-points, bands at 17 k-points, cell with vacuum): 35 min on 32 vCPUs (AMD EPYC).", "HSE06 single point, 3 runs: from 12 s (14 atoms, 98 k-points) to 21 min (84 atoms, 2 k-points, cell with vacuum) on 16 vCPUs (AMD EPYC), summing to 26 min.", "HSE06 single point (112 atoms, 6 k-points, cell with vacuum): 82 min on 32 vCPUs (AMD EPYC).", "Together these used 258 vCPU-hours.", "These runs were for 5 cuts of its faces together."]}}